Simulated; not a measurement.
{"formula": "Bi4MgO8", "space_group": "P1", "property": "infrared spectrum", "method": {"name": "r²SCAN, from the harmonic vibrations at Γ and the Born charges", "program": "dft", "known_error": "In our tests of r²SCAN on 200 measured infrared and Raman lines of 41 crystals, half of the frequencies were within 1.6% and nine in ten within 7%, soft ones worst, but no intensity was compared with a measurement."}, "notes": ["By symmetry, the optical modes are 36A, seen in both Raman and infrared spectra.", "Only a few kinds of bond are examined in naming a mode's motion, so it may also stretch others.", "The lines are at their harmonic, transverse frequencies. Stability away from Γ wasn't calculated. Intensities are areas, averaged over directions and for a mole of the formula as it's written. A relative one has the largest as 100. Only the main shares of the kinetic energy are given.", "r²SCAN can greatly overstate the polar distortion of a salt of Pb or Bi, and the frequencies and the static permittivity may then be well off.", "The values leave out spin–orbit coupling.", "The remaining notes are on the crystal's structure and ground state.", "The gap in r²SCAN is typically 20 to 30% too narrow, by our tests."], "caution": "Some of these results are doubtful; see the notes after them.", "values": {"infrared_active_lines": 36, "strongest_line_cm-1": 319, "its_intensity_km_per_mol": 1269, "total_intensity_km_per_mol": 12758, "highest_polar_longitudinal_frequency_cm-1": 646, "lines": [{"frequency_cm-1": 59, "symmetry": "A", "relative_intensity": 3, "raman_active": true, "kinetic_energy": "Bi 90%"}, {"frequency_cm-1": 71, "symmetry": "A", "relative_intensity": 0, "raman_active": true, "kinetic_energy": "Bi 93%"}, {"frequency_cm-1": 79, "symmetry": "A", "relative_intensity": 5, "raman_active": true, "kinetic_energy": "Bi 86%"}, {"frequency_cm-1": 89, "symmetry": "A", "relative_intensity": 9, "raman_active": true, "kinetic_energy": "Bi 78%, O 19%"}, {"frequency_cm-1": 101, "symmetry": "A", "relative_intensity": 6, "raman_active": true, "kinetic_energy": "Bi 89%"}, {"frequency_cm-1": 108, "symmetry": "A", "relative_intensity": 10, "raman_active": true, "kinetic_energy": "Bi 77%, O 18%"}, {"frequency_cm-1": 121, "symmetry": "A", "relative_intensity": 16, "raman_active": true, "kinetic_energy": "Bi 76%, O 20%"}, {"frequency_cm-1": 127, "symmetry": "A", "relative_intensity": 5, "raman_active": true, "kinetic_energy": "O 71%, Bi 26%"}, {"frequency_cm-1": 134, "symmetry": "A", "relative_intensity": 10, "raman_active": true, "kinetic_energy": "O 56%, Bi 43%"}, {"frequency_cm-1": 152, "symmetry": "A", "relative_intensity": 9, "raman_active": true, "kinetic_energy": "Bi 75%, O 23%"}, {"frequency_cm-1": 167, "symmetry": "A", "relative_intensity": 15, "raman_active": true, "kinetic_energy": "Bi 50%, O 49%"}, {"frequency_cm-1": 185, "symmetry": "A", "relative_intensity": 18, "raman_active": true, "kinetic_energy": "O 81%"}, {"frequency_cm-1": 201, "symmetry": "A", "relative_intensity": 32, "raman_active": true, "kinetic_energy": "O 65%, Mg 19%, Bi 16%"}, {"frequency_cm-1": 210, "symmetry": "A", "relative_intensity": 5, "raman_active": true, "kinetic_energy": "O 82%"}, {"frequency_cm-1": 216, "symmetry": "A", "relative_intensity": 68, "raman_active": true, "kinetic_energy": "O 78%, Bi 18%"}, {"frequency_cm-1": 231, "symmetry": "A", "relative_intensity": 64, "raman_active": true, "kinetic_energy": "O 64%, Bi 19%, Mg 17%"}, {"frequency_cm-1": 253, "symmetry": "A", "relative_intensity": 51, "raman_active": true, "kinetic_energy": "O 52%, Mg 24%, Bi 24%"}, {"frequency_cm-1": 269, "symmetry": "A", "relative_intensity": 19, "raman_active": true, "kinetic_energy": "O 90%"}, {"frequency_cm-1": 300, "symmetry": "A", "relative_intensity": 3, "raman_active": true, "kinetic_energy": "O 84%"}, {"frequency_cm-1": 315, "symmetry": "A", "relative_intensity": 25, "raman_active": true, "kinetic_energy": "O 70%, Mg 26%"}, {"frequency_cm-1": 319, "symmetry": "A", "relative_intensity": 100, "raman_active": true, "kinetic_energy": "O 80%", "motion": "stretches Bi–O"}, {"frequency_cm-1": 327, "symmetry": "A", "relative_intensity": 5, "raman_active": true, "kinetic_energy": "O 68%, Mg 25%"}, {"frequency_cm-1": 333, "symmetry": "A", "relative_intensity": 66, "raman_active": true, "kinetic_energy": "O 90%", "motion": "stretches Bi–O"}, {"frequency_cm-1": 365, "symmetry": "A", "relative_intensity": 11, "raman_active": true, "kinetic_energy": "O 87%"}, {"frequency_cm-1": 386, "symmetry": "A", "relative_intensity": 93, "raman_active": true, "kinetic_energy": "O 77%, Mg 16%", "motion": "stretches Bi–O"}, {"frequency_cm-1": 406, "symmetry": "A", "relative_intensity": 66, "raman_active": true, "kinetic_energy": "O 87%", "motion": "stretches Bi–O"}, {"frequency_cm-1": 415, "symmetry": "A", "relative_intensity": 10, "raman_active": true, "kinetic_energy": "O 92%", "motion": "stretches Bi–O"}, {"frequency_cm-1": 436, "symmetry": "A", "relative_intensity": 8, "raman_active": true, "kinetic_energy": "O 85%", "motion": "stretches Bi–O"}, {"frequency_cm-1": 453, "symmetry": "A", "relative_intensity": 21, "raman_active": true, "kinetic_energy": "O 93%", "motion": "stretches Bi–O"}, {"frequency_cm-1": 480, "symmetry": "A", "relative_intensity": 47, "raman_active": true, "kinetic_energy": "O 95%", "motion": "stretches Bi–O"}, {"frequency_cm-1": 517, "symmetry": "A", "relative_intensity": 43, "raman_active": true, "kinetic_energy": "O 86%", "motion": "stretches Bi–O and Mg–O"}, {"frequency_cm-1": 524, "symmetry": "A", "relative_intensity": 7, "raman_active": true, "kinetic_energy": "O 88%", "motion": "stretches Bi–O"}, {"frequency_cm-1": 533, "symmetry": "A", "relative_intensity": 30, "raman_active": true, "kinetic_energy": "O 91%", "motion": "stretches Bi–O and Mg–O"}, {"frequency_cm-1": 561, "symmetry": "A", "relative_intensity": 91, "raman_active": true, "kinetic_energy": "O 93%", "motion": "stretches Bi–O"}, {"frequency_cm-1": 577, "symmetry": "A", "relative_intensity": 2, "raman_active": true, "kinetic_energy": "O 97%", "motion": "stretches Bi–O"}, {"frequency_cm-1": 608, "symmetry": "A", "relative_intensity": 29, "raman_active": true, "kinetic_energy": "O 95%", "motion": "stretches Bi–O"}]}, "structure": {"cell": {"a": 5.727, "b": 6.18, "c": 6.468, "alpha": 107.2, "beta": 89.02, "gamma": 111.44}, "sites": [["Bi", "1a", 0, 0, 0], ["Bi", "1a", 0.2276, 0.4653, 0.6686], ["Bi", "1a", 0.4481, 0.9224, 0.2748], ["Bi", "1a", 0.7854, 0.5751, 0.418], ["Mg", "1a", 0.6563, 0.3473, 0.9085], ["O", "1a", 0.2316, 0.7715, 0.9631], ["O", "1a", 0.1725, 0.678, 0.4337], ["O", "1a", 0.2148, 0.144, 0.3088], ["O", "1a", 0.2825, 0.2472, 0.8786], ["O", "1a", 0.7888, 0.8629, 0.7025], ["O", "1a", 0.7382, 0.7039, 0.0953], ["O", "1a", 0.8313, 0.3641, 0.6438], ["O", "1a", 0.7713, 0.2083, 0.1083]], "relaxed_in": "r²SCAN", "starting_structure": "a calculated one from the Materials Project"}, "ground_state": {"method": "r²SCAN", "program": "dft", "energy_above_hull_meV_per_atom": 101, "magnetic_order": "none"}, "notes_on_the_results": {"notes": ["The second strongest line, at 386 cm⁻¹, is 93% as strong as the strongest, so a small error could make them change places.", "The Born charges, as means over directions and each element's atoms, are 4.47 for Bi, 2.19 for Mg and −2.51 for O. A line's dipole needn't follow from the mean Born charges, since their principal values run from 2.97 to 5.56 for Bi and from −4.41 to −0.83 for O.", "The remaining notes are on the crystal's structure and ground state.", "The crystal's relaxation moved far from the starting structure.", "Another structure of this formula, one from the Materials Project in space group P-1, lies 12 meV per atom below the crystal."]}, "run_times": {"this_property": ["r²SCAN DFPT Γ-point phonons, permittivity and Born charges with their ground state (13 atoms, 80 k-points, further k-points of its own for the field's response): 4.3 min on 16 vCPUs (Intel Xeon)."]}}